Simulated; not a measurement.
{"formula": "SrCa2MgAu4", "space_group": "R-3m", "property": "optical response and colour of a metal", "method": {"name": "r²SCAN", "program": "dft", "known_error": "In our tests on 21 metals, its reflectance near 633 nm missed the measured one by 4 percentage points in the median, but by 19 to 28 in copper, TiN and AuAl₂, and in an earlier test by 38 in VN."}, "notes": ["The spectrum is that of independent particles, without local fields or spin–orbit coupling. The free electrons' damping isn't calculated, but taken as 0.1 eV. The transitions between bands are smeared by 0.1 eV, and their lifetimes, which would smooth peaks and dips, are left out.", "A reflectance is a flat surface's at normal incidence, and the colour is that of its mirror reflection in daylight. They and ε are means over polarisations. The film is free-standing and has that mean ε, and the sunlight is AM1.5G. The sphere is far smaller than the wavelength, and a value for a range is a mean over photon energy. The dip is the lowest clear local minimum from 390 to 750 nm, and its place is only rough.", "r²SCAN puts the filled d bands of Au too high, so any transitions from them begin too low, in a true metal by some tenths of an eV.", "The lowest plasmon is taken as the first energy at which ε₁ rises through zero with an ε₂ under 2, or under 5 if that zero is sharp. The strongest peak of energy loss can lie far higher. Over 8 eV ε₁ often grazes zero, so the plasmon can be many eV wide, and another zero could have counted. Its energy hasn't been tested against measurement."], "structure": {"cell": {"a": 5.043, "c": 25.701}, "sites": [["Sr", "3a", 0, 0, 0], ["Ca", "6c", 0, 0, 0.2413], ["Mg", "3b", 0, 0, 0.5], ["Au", "6c", 0, 0, 0.1264], ["Au", "6c", 0, 0, 0.3927]], "relaxed_in": "r²SCAN", "starting_structure": "a calculated one from the Alexandria database"}, "values": {"unscreened_plasma_energy_of_free_electrons_eV": 4.27, "least_unscreened_plasma_energy_over_polarisations_eV": 3.96, "polarisation_of_plasmon_and_onset": "across c", "lowest_plasmon_eV": 11.19, "interband_onset_eV": null, "reflectance_percent": {"450 nm": 53, "550 nm": 61, "633 nm": 65, "650 nm": 66}, "permittivity_at_633_nm": {"ε1": -9.3, "ε2": 11}, "dip_in_reflectance": {"wavelength_nm": 480, "reflectance_percent": 53}, "interband_ε2": {"0.5 eV": 75, "0.75 eV": 59, "1 eV": 41, "1.25 eV": 22, "1.5 eV": 14, "2 eV": 11, "3 eV": 6.9, "5 eV": 4.1}, "plasmonic_quality_−ε1/ε2_at_633_nm": 0.82, "colour_CIELAB": {"L*": 82, "a*": 2, "b*": 8, "C*": 8}, "sunlight_absorbed_by_an_opaque_piece_percent": 32, "daylight_through_a_10_nm_film_percent": 41, "width_of_hyperbolic_range_eV": 0.0, "absorption_of_a_small_sphere_in_water_um2_per_um3": {"400 to 700 nm": 31, "700 to 1350 nm": 4.9}, "mean_interband_ε2_from_800_to_2500_nm": 40}, "ground_state": {"method": "r²SCAN", "program": "dft", "energy_above_hull_meV_per_atom": 69, "magnetic_order": "none"}, "notes_on_the_results": {"notes": ["The free electrons' plasma energy is 4.27 eV (4.4 across c and 4.0 along c). The plasmon is given for light polarised across c, where the crystal conducts best. That polarisation's ε₁ first rises through zero at 3.66 eV, but with an ε₂ of 3.4 that is too damped to count as a plasmon. With such a loss a zero counts only if its width is under a fifth of its energy, and this one's width is 0.89 eV. The lowest zero that is sharp, or has little loss, is the plasmon at 11.19 eV.", "Up to 8 eV, the mean ε₂ of the transitions between bands has a local peak of 4.6 at 4.0 eV. For light polarised across c, the ε₂ of the transitions between bands is already over 1 at 0.3 eV, the lowest energy that is looked at, so no onset is given. A clear window, in which it stays under 1 just above the plasmon, is looked for only where the plasmon lies under 5 eV.", "Between 0.5 and 5 eV, a small sphere of it in water absorbs with its most prominent peak at 3.47 eV, where its cross-section for each volume is 100 μm² per μm³ and ε is −4.1 + 2.7i for the polarisation that absorbs most. The sphere's plasmon needs ε₁ near −3.5 and a small ε₂.", "From 4.44 eV to 5.27 eV, ε₁ is negative for one polarisation and positive for another, and that is the widest of several such stretches. But to count as hyperbolic it has to be larger in size than ε₂ in both, and no such range is 0.05 eV wide. Within that stretch it comes nearest at 4.77 eV, where ε is 0.45 + 4.0i across c and −0.38 + 3.4i along c."]}, "run_times": {"this_property": ["r²SCAN single point with independent-particle optics (8 atoms, 392 k-points, 129 bands, k·p interpolation between the k-points): 76 s on 4 vCPUs (AMD EPYC)."]}}